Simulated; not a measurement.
{"formula": "V2CrGa", "space_group": "P4/mmm", "property": "magnetic ground state among collinear orders", "method": {"name": "r²SCAN", "program": "dft", "known_error": "On metals of V to Ni other than oxides and halides in our tests, it told rightly whether a magnet has a net moment or is an antiferromagnet in 82 of 96, made strong magnets' net moments 14% too large on average, and gave moments to 13 of 22 that have no magnetic order. Its competing phases and elements may have used any of our builds. Put on one zero, their energies agreed within 0.13 meV per atom in nine of ten, but about one magnetic run in fifty ended in another state."}, "notes": ["The moments are spins alone, and a site's is that within a sphere whose radius is about 0.4 of its atom's shortest bond.", "r²SCAN puts the magnetic metals Cr, Fe and Co too low in energy beside many of their compounds, so one that has been made can seem unstable, most of all where that element is among its competing phases.", "Plain r²SCAN's moments in the antiferromagnetic metals that we tested were about right where the measured ones are large, but 1 to 2 μB too high where those are about 2 μB or less. Plain r²SCAN also gives moments, small or large, to many metals that have no magnetic order.", "r²SCAN's large moments on V made several metals' volumes over 5% too large in our tests."], "caution": "Some of these results are doubtful; see the notes after them.", "values": {"magnetic_order": "antiferromagnetic", "kind_of_order_is_decided_in_this_method": true, "net_moment_μB_per_formula_unit": 0.0, "site_moments_μB": {"V": [1.54, -1.54], "Cr": [1.49, -1.49]}, "list_of_orders": [{"order": "the ground state's order (spins opposed in all of the Cr–V pairs at 2.57 Å and all of the V–V pairs at 2.99 Å)", "energy_meV_per_magnetic_atom": -68}, {"order": "Cr opposed to V (spins opposed in all of the Cr–V pairs at 2.57 Å and none of the V–V pairs at 2.99 Å) (1.2 μB on V)", "energy_meV_per_magnetic_atom": -42}, {"order": "spins opposed in all of the V–V pairs at 2.99 Å (0.4 μB on V and no moment on Cr)", "energy_meV_per_magnetic_atom": -3.2}, {"order": "no moments", "energy_meV_per_magnetic_atom": 0}]}, "structure": {"cell": {"a": 3.093, "c": 5.693}, "sites": [["V", "2g", 0, 0, 0.2371], ["Cr", "1c", 0.5, 0.5, 0], ["Ga", "1d", 0.5, 0.5, 0.5]], "relaxed_in": "r²SCAN", "starting_structure": "a calculated one from the Alexandria database"}, "ground_state": {"method": "r²SCAN", "program": "dft", "energy_above_hull_meV_per_atom": 73}, "notes_on_the_results": {"notes": ["By their coarse meshes of k-points, the list's energies can be several meV off.", "Another structure of this formula, one from OQMD in space group Ama2, lies 26 meV per atom below the crystal.", "Spins are opposed in all of the Cr–V pairs at 2.57 Å and in none of the V–V pairs at 2.70 Å. The spins form alternating (001) layers, 1.4 to 3.0 Å apart.", "This is the lowest state found from 27 collinear starts. The list's distances and energies, per V or Cr atom, are from rougher runs with fewer k-points, on one structure close to the final one. With the two compared states relaxed and with the full k-points, this state lies 36 meV per V or Cr atom below the state without moments."]}}